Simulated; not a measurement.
{"step": "CH3C(O)NCH2* → CH3C(O)NCH* + H*", "face": "Cu(111)", "about": "Part of a network of reactions for the thermal atomic layer deposition of Cu on itself. The slab was cut from the crystal at rev-vdW-DF2's lattice (a = 3.608 Å), and is 6.2 Å thick, with its lowest 50% of atoms held. In rev-vdW-DF2's tests of this slab with Cl, CO and an adatom, a finer k-mesh than the energies' moved an energy of adsorption by up to 0.02 eV (1.4%), a wider cell (where the site was the same) by 0.03 eV (2.2%), and more held layers by 0.04 eV (3.0%), where the percentages are of those energies' mean size.", "method": "Plane-wave PAW DFT in our DFT code. rev-vdW-DF2 made the structures and vibrations, from starts that learned potentials proposed, and r²SCAN+rVV10, optB88-vdW and RPBE are single points on those structures. optB88-vdW is close kin to rev-vdW-DF2, so their agreement shows little, and RPBE has no dispersion, so it binds large fragments too weakly. A star marks what is adsorbed. Each fragment is alone in its cell on a clean face, where a film that grows is crowded and rough. Energies are electronic, with no zero-point energy unless they say so. The slab is Cu64, with its lowest 32 atoms held, in a cell of 0.90 nm² by 25 Å, with a dipole correction. Its k-mesh is 2×2 shifted for structures and 4×4 shifted for energies, which are extrapolated from a Gaussian smearing of 0.2 eV. Each energy had a search for lower electronic states. rev-vdW-DF2's also tested for a magnet, and the other methods have spin only where it found one. Wavenumbers are with the slab held still, so by the reduced mass the stretch of a bond to one of its atoms is too low, by up to about half where that atom is much the lighter. Reactants and products are each at their lowest found, and apart, from runs that aren't among those timed here. Free molecules and solids were relaxed in rev-vdW-DF2 too, in cells and meshes of their own, and each method has one cutoff for them and the slab. Atoms count as bonded within 1.22 times the sum of their covalent radii plus 0.1 Å, and hollows of different stacking aren't told apart.", "search": "The learned potential PET-MAD began 18 scans and 40 guesses with the bonds half made, and refined the lowest, which it also tried at 24 other places. Another learned potential climbed from 32 copies of the lowest tops. DFT tried 4 of the lowest paths, and a lower one may exist. Moves between sites and conformers are taken to be faster than the step. One calculator jumped between all these structures, which is the likely cause of any warning on its trajectory's energy.", "known_errors": ["Against 15 barriers of small molecules on Ru, Rh, Ir and NiAl, derived from measurements (three are those of functionals that match molecular beams, one of them RPBE), the mean absolute error was 0.41 eV (46% of the mean size) in rev-vdW-DF2, 0.50 (55%) in r²SCAN+rVV10, 0.35 (39%) in optB88-vdW and 0.16 (18%) in RPBE. On average rev-vdW-DF2 put the 7 from the gas 0.56 eV (77%) too low, the 5 splittings on the surface 0.29 eV (31%) too low and the 3 recombinations 0.28 eV (22%) too high. In rev-vdW-DF2, 29 differences between them of over 0.2 eV (0.87 on average) were 58% off, and 86% had the right sign. So rev-vdW-DF2 missed our pass mark (0.2 eV and 25%, with differences under 50% off and 85% right in sign). RPBE met it. Trends between faces are barely tested. No measured case had a halogen, a precursor or a large ligand, or was on Mo or a silicide.", "A random 162 steps were searched again on PET-MAD alone, about three times as hard and from another seed. In rev-vdW-DF2 its top was over 0.1 eV lower (about 14% of a typical barrier) in 24, and that much higher in 11. Only 10 of the lower ones were converged saddles that lead to the products, and those were at most 0.5 eV lower.", "As a test of the program alone, VASP made r²SCAN+rVV10 single points on the same structures for 1099 steps of smaller fragments without spin. Its barriers differed from our DFT code's by a mean 0.004 eV (0.6% of their mean size), and by at most 0.03."], "outcome": "The top is a saddle that was converged on DFT's forces, with a negative curvature along its mode. DFT relaxations from its two sides gave the structures before and after it. Those could stop at 0.05 eV/Å, so either may be a shelf and no true minimum.", "top_above_the_reactants_eV": {"rev-vdW-DF2": 1.3, "r²SCAN+rVV10": 1.27, "optB88-vdW": 1.38, "RPBE": 1.37, "range": "0.11 eV, 8% of their mean size (0.11 eV without RPBE)"}, "top_above_the_free_molecule_eV": {"rev-vdW-DF2": -0.02, "r²SCAN+rVV10": -0.53, "optB88-vdW": 0.06, "RPBE": 1.27, "range": "1.80 eV, 383% of their mean size (0.59 eV without RPBE)", "signs": "differ"}, "reaction_energy_eV": {"rev-vdW-DF2": 0.77, "r²SCAN+rVV10": 0.66, "optB88-vdW": 0.83, "RPBE": 0.8, "range": "0.17 eV, 22% of their mean size (0.17 eV without RPBE)", "signs": "agree"}, "rates": {"about": "By transition-state theory, at kT/h over the highest in free energy of the top and the two sides, with no tunnelling, diffusion or count of equivalent paths. Where two fragments meet, a constant is per site, and is to be multiplied by both coverages. The adsorbate's atoms vibrate harmonically on a rigid slab, with imaginary modes and those under 50 cm⁻¹ raised to that, which understates the entropy of what is loosely bound.", "°C": [200, 300, 400], "forward": {"rev-vdW-DF2_zero_point_change_to_the_top_eV": -0.18, "rev-vdW-DF2_prefactor_over_the_top_at_300_°C_per_s": "1.4e+13", "log10_rate_constant_per_s": {"rev-vdW-DF2": [1.2, 3.3, 4.9], "r²SCAN+rVV10": [1.5, 3.6, 5.1], "optB88-vdW": [0.3, 2.6, 4.2], "RPBE": [0.5, 2.7, 4.4], "range": [1.2, 1.0, 0.9], "range_without_RPBE": [1.2, 1.0, 0.9]}}, "backward": {"rev-vdW-DF2_zero_point_change_to_the_top_eV": -0.04, "rev-vdW-DF2_prefactor_over_the_top_at_300_°C_per_s": "1.2e+13", "log10_rate_constant_per_s": {"rev-vdW-DF2": [7.8, 8.7, 9.4], "r²SCAN+rVV10": [7.0, 8.1, 8.9], "optB88-vdW": [7.5, 8.5, 9.3], "RPBE": [7.4, 8.4, 9.2], "range": [0.8, 0.6, 0.5], "range_without_RPBE": [0.8, 0.6, 0.5]}}, "from_the_gas": {"about": "Of an ideal gas that is trapped at every collision, and then either leaves or takes this step, on 15 sites a nm².", "collisions_per_site_and_s_at_10_Pa": [9600.0, 8700.0, 8000.0], "log10_chance_per_collision": {"rev-vdW-DF2": [-4.1, -4.2, -4.3], "r²SCAN+rVV10": [0.0, -0.2, -0.6], "optB88-vdW": [-4.9, -4.9, -4.9], "RPBE": [-17.8, -15.6, -14.0], "range": [17.8, 15.4, 13.4], "range_without_RPBE": [4.9, 4.7, 4.3]}}}, "in_rev-vdW-DF2": {"apart": {"CH3C(O)NCH2*": "C to 1 Cu; N to 2 Cu; O to 1 Cu", "CH3C(O)NCH*": "C to 2 Cu; N to 2 Cu; O to 1 Cu", "H*": "H to 3 Cu"}, "along_the_path": {"before": {"eV_against_the_top_on_the_structures_mesh": -1.26, "parting_C1–H2_Å": 1.1, "bonded": "C to 1 Cu; N to 2 Cu; O to 1 Cu"}, "top": {"eV_against_the_top_on_the_structures_mesh": 0.0, "parting_C1–H2_Å": 1.76, "bonded": "C to 2 Cu; H to 1 Cu; N to 2 Cu; O to 1 Cu"}, "after": {"eV_against_the_top_on_the_structures_mesh": -0.46, "parting_C1–H2_Å": 2.83, "bonded": "C to 2 Cu; H to 3 Cu; N to 2 Cu; O to 1 Cu"}}, "at_the_top": {"bonds_to_the_slab_Å": {"C1–Cu(s)": [1.95, 2.21], "H2–Cu(s)": [1.61], "N4–Cu(s)": [2.01, 2.22], "O10–Cu(s)": [2.13]}, "own_bonds_Å": {"C1–N4": 1.36, "N4–C5": 1.37, "C5–C6": 1.5, "C5–O10": 1.25}, "bader_charge_e": -0.76, "bader_charges_e": {"C1": 0.2, "N4": -1.19, "C5": 1.27, "C6": 0.02, "O10": -1.12}, "work_function_eV": {"clean": 5.02, "with_it": 4.02}, "d_band_centre_of_the_bonded_atoms_when_clean_eV": -2.44, "largest_move_of_a_slab_atom_Å": 0.15, "wavenumbers_cm-1": "942i 51 97 126 130 159 182 240 248 471 517 560 592 631 759 838 982 1005 1177 1210 1291 1341 1408 1411 1427 1522 2943 2972 3009 3063", "structure_Å": "C1 0.00 0.00 1.64; H2 -0.23 1.71 1.29; H3 -0.55 -0.28 2.55; N4 1.36 -0.11 1.63; C5 2.13 -0.72 2.59; C6 1.66 -0.81 4.01; H7 1.13 0.09 4.32; H8 0.96 -1.67 4.10; H9 2.52 -1.00 4.66; O10 3.22 -1.23 2.23; Cu(s) 0.55 -1.42 0.04; Cu(s) -0.76 0.83 0.05; Cu(s) 2.05 0.79 -0.02; Cu(s) 3.28 -1.47 0.11"}}, "notes": ["No barrier was sought between the gas and its adsorbed state."], "run_times": ["a search for a fragment's poses with the learned potential PET-MAD (74 atoms): 804 s on 16 vCPUs (Intel Xeon).", "a search for a step's saddles with the learned potential PET-MAD (74 atoms): 987 s on 16 vCPUs (Intel Xeon).", "rev-vdW-DF2 search for a saddle and its ends in our DFT code, with the learned potential PET-MAD choosing the steps, 2 runs (74 atoms): 368 to 1,190 s each on 16 vCPUs (AMD EPYC, Intel Xeon).", "rev-vdW-DF2 relaxation of a slab in our DFT code (64 atoms): 33 s on 16 vCPUs (AMD EPYC).", "rev-vdW-DF2 single point on a slab in our DFT code, with a search for lower electronic states, 3 runs (64 to 74 atoms): 22 to 355 s each on 16 vCPUs (AMD EPYC).", "r²SCAN+rVV10 single point on a slab in our DFT code, with a search for lower electronic states, 2 runs (64 to 74 atoms): 210 to 363 s each on 16 vCPUs (AMD EPYC, Intel Xeon).", "optB88-vdW single point on a slab in our DFT code, with a search for lower electronic states, 2 runs (64 to 74 atoms): 73 to 89 s each on 16 vCPUs (AMD EPYC, Intel Xeon).", "RPBE single point on a slab in our DFT code, with a search for lower electronic states, 2 runs (64 to 74 atoms): 50 to 56 s each on 16 vCPUs (AMD EPYC).", "searches for saddles and their ends with a learned potential, and not DFT (74 atoms): 23 s on one shared H100.", "rev-vdW-DF2 force constants of an adsorbate by finite differences in our DFT code, 2 runs (74 atoms): 456 to 999 s each on 16 vCPUs (AMD EPYC, Intel Xeon)."]}